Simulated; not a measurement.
{"formula": "CaCuAu4Ga2", "space_group": "R-3m", "property": "Mössbauer parameters", "of": {"nucleus": "197Au"}, "method": {"name": "r²SCAN", "program": "dft", "known_error": "Those of linear gold(I) were 11 to 38% too small, and those of square-planar gold(III) up to 1.9 mm/s off, most of all where the measured one is near zero."}, "notes": ["Spin–orbit coupling is left out, which can move the gradients at and beside Au. In our tests it moved some heavy elements' by next to nothing, and Bi's in Bi₂Se₃ by over half.", "The line was fitted to shifts from −1.47 to +2.45 mm/s, so one outside that range may be further off."], "caution": "Some of these results are doubtful; see the notes after them.", "values": {"sites": {"Au1": {"isomer_shift_mm_per_s": null, "quadrupole_splitting_mm_per_s": 0.81, "Vzz_1e21_V_per_m2": 7.63, "asymmetry": 0, "Vzz_axis": "along c (towards a neighbouring Ga)"}, "Au2": {"isomer_shift_mm_per_s": null, "quadrupole_splitting_mm_per_s": 0.66, "Vzz_1e21_V_per_m2": 6.25, "asymmetry": 0, "Vzz_axis": "along c (towards a neighbouring Cu)"}}}, "structure": {"cell": {"a": 4.396, "c": 26.577}, "sites": [["Ca", "3a", 0, 0, 0], ["Cu", "3b", 0, 0, 0.5], ["Au", "6c", 0, 0, 0.1373], ["Au", "6c", 0, 0, 0.4014], ["Ga", "6c", 0, 0, 0.2448]], "relaxed_in": "r²SCAN", "starting_structure": "a calculated one from the Alexandria database"}, "ground_state": {"method": "r²SCAN", "program": "dft", "energy_above_hull_meV_per_atom": 94, "magnetic_order": "none"}, "notes_on_the_results": {"notes": ["The parameters are for atoms at rest. Velocities are for the γ ray of 77.3 keV. The splitting has the sign of eQVzz, for the ground level's tabulated quadrupole moment Q of +547 mb (Stone, IAEA, INDC(NDS)-0833, 2021). A site's number counts its element's sites in the structure's order.", "At Au1 the isomer shift comes out as +1.45 mm/s.", "At Au2 the isomer shift comes out as +5.17 mm/s.", "At Au2, a coarser mesh of k-points changes the quadrupole splitting by 0.10 mm/s.", "By Löwdin's projections in the DFT code, Au1's d orbitals hold 9.69 electrons, and dxy + dx²−y² − (dxz + dyz)/2 − dz² is +0.01, with z along the axis of Vzz; Au2's d orbitals hold 9.64 electrons, and dxy + dx²−y² − (dxz + dyz)/2 − dz² is −0.07, with z along the axis of Vzz. These counts move charge from anions to cations, so they compare only between sites with like neighbours, and to about 0.03 electron. A positive imbalance makes Vzz more positive, but uneven p orbitals, which aren't counted, often outweigh it.", "The isomer shift is against a source in Pt, from the density at the nucleus by a straight line that is fitted to the measured shifts of 12 sites. It misses those by nearly a fifth of their range, so the shift isn't given as a value."]}, "run_times": {"this_property": ["r²SCAN single point with electric field gradients (8 atoms, 3,200 k-points): 3.0 min on 4 vCPUs (Intel Xeon).", "r²SCAN single point with electric field gradients on a coarser k-mesh as a check (8 atoms, 1,350 k-points): 22 s on 4 vCPUs (Intel Xeon).", "r²SCAN single point (8 atoms, 722 k-points): 34 s on 4 vCPUs (AMD EPYC).", "Together these used 16 vCPU-minutes."]}}